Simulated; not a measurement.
{"formula": "CsCo2P2", "space_group": "I4/mmm", "property": "magnetic ground state among collinear orders", "method": {"name": "r²SCAN", "program": "dft", "known_error": "On metals of V to Ni other than oxides and halides in our tests, it told rightly whether a magnet has a net moment or is an antiferromagnet in 82 of 96, made strong magnets' net moments 14% too large on average, and gave moments to 13 of 22 that have no magnetic order. Its competing phases and elements may have used one too. Put on one zero, their energies agreed within 0.13 meV per atom in nine of ten, but about one magnetic run in fifty ended in another state."}, "structure": {"cell": {"a": 3.67, "c": 14.594}, "sites": [["Cs", "2a", 0, 0, 0], ["Co", "4d", 0, 0.5, 0.25], ["P", "4e", 0, 0, 0.3309]], "relaxed_in": "r²SCAN", "starting_structure": "a calculated one from the Materials Cloud three-dimensional crystals database, as copied in the data set Massive Atomic Diversity"}, "values": {"magnetic_order": "none", "kind_of_order_is_decided_in_this_method": true, "net_moment_μB_per_formula_unit": 0.0}, "ground_state": {"method": "r²SCAN", "program": "dft", "energy_above_hull_meV_per_atom": 0}, "notes_on_the_results": {"notes": ["No lower state came from starting with parallel or opposed spins. The relaxation ended with a net 0.08 μB in its cell of 5 atoms, which counts as only a trace, so the final run had no spin."]}}